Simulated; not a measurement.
{"formula": "Ta2P3Se8", "space_group": "Pbam", "property": "orbital make-up of the electronic states", "method": {"name": "r²SCAN+rVV10, with Löwdin's projections of the states", "program": "our DFT code", "known_error": "In our tests on 61 crystals, our DFT code and VASP agreed within 0.05 eV on a centre and 1 point on a share nine times in ten, but another choice of orbitals often changes a share by 10 to 60% of itself, and typically moves a centre by 0.1 eV, or by 0.3 for an early metal's d and 0.7 for a metal's p."}, "notes": ["Our DFT code projects the states on free atoms' orbitals, made orthogonal by Löwdin's method, and our own script averages over energy, so counts and shares are approximate.", "A shell's centre is the mean energy of the middle 80% of its filled states, over all its element's atoms, and its marks are the means around their 10% and 90% points. Its count includes its share of the bonds, so a formally empty shell has one too.", "Energies are from the Fermi level, and states are counted down to −17 eV. A shell may have gaps between its marks, so its centre is a mean and needn't be a level. Weight in a distant band can pull a mark far out, and the centre too.", "Densities of states are of both spins, and are converged to about 5%, except beside narrow peaks and in dips. Those at the Fermi level are averaged over about 0.1 eV, so beside a steep edge they take in its tail.", "The rest of the states lies in shells that aren't named, such as most elements' outer s, or in no orbital, as between the atoms. Most metals' empty p shells aren't projected on, so their neighbours' counts and shares take in part of that weight.", "These states are calculated without spin–orbit coupling, which would split Se 4p and Ta 5d."], "values": {"filled_shells": {"Ta 5d": {"electrons_per_atom": 3.8, "centre_eV": null, "lower_mark_eV": null, "upper_mark_eV": -1.4}, "P 3p": {"electrons_per_atom": 3.1, "centre_eV": null, "lower_mark_eV": null, "upper_mark_eV": -1.7}, "Se 4p": {"electrons_per_atom": 4.2, "centre_eV": -3.35, "lower_mark_eV": -6.6, "upper_mark_eV": -1.2}}, "states_at_the_fermi_level_per_eV_per_atom": 0.29, "mean_states_per_eV_per_atom_in_ranges_from_the_fermi_level": {"−1.5 to 0 eV": 0.4, "−0.3 to 0 eV": 0.24, "0 to 0.3 eV": 0.28, "0 to 1.5 eV": 0.22}, "shares_at_the_fermi_level_percent": {"Se 4p": 59, "P 3p": 14, "Ta 5d": 7, "the rest": 20}, "states_at_the_fermi_level_per_eV_per_atom_of_its_element": {"Ta 5d": 0.13, "P 3p": 0.17, "Se 4p": 0.28}}, "structure": {"cell": {"a": 10.568, "b": 17.077, "c": 3.34}, "sites": [["Ta", "4g", 0.2212, 0.1047, 0], ["P", "2b", 0, 0, 0.5], ["P", "4h", 0.1248, 0.6847, 0.5], ["Se", "4g", 0.027, 0.6014, 0], ["Se", "4g", 0.2611, 0.2594, 0], ["Se", "4h", 0.0436, 0.1428, 0.5], ["Se", "4h", 0.2379, 0.9885, 0.5]], "relaxed_in": "r²SCAN+rVV10", "starting_structure": "a calculated one from the Alexandria database"}, "ground_state": {"method": "r²SCAN+rVV10", "program": "our DFT code", "energy_above_hull_meV_per_atom": 119, "magnetic_order": "none"}, "notes_on_the_results": {"notes": ["Part of Ta 5d lies far down, among the s bands, which pull its lower mark down to −10.5 eV, and can pull its centre too, which comes out at −3.70 eV, so neither is given as a value.", "Part of P 3p lies far down, among the s bands, which pull its lower mark down to −11.8 eV, and can pull its centre too, which comes out at −4.85 eV, so neither is given as a value.", "Within 1.5 eV of the Fermi level the density of states, per eV and atom and averaged over about 0.1 eV, is highest (0.80) at −1.25 eV. Within 1.5 eV of the Fermi level it is lowest (0.10) at −0.45 eV."]}, "run_times": {"this_property": ["Our DFT code, r²SCAN+rVV10 single point with density of states (26 atoms, 132 k-points, 560-point k-mesh for the density of states): 1.7 min on 16 vCPUs (AMD EPYC)."]}}